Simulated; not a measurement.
{"formula": "KTlZrTe3", "space_group": "P2_1/m", "property": "band gap", "method": {"name": "HSE06, without phonons or spin–orbit coupling, but for the values that name the coupling", "program": "dft", "known_error": "In our tests on 27 semiconductors to which it gave under 1 eV, HSE06 missed the measured gap by 0.2 eV on average."}, "notes": ["HSE06's band edges were sought on its k-mesh, at points where the ground state's bands lie at or near their edges, and where its own levels pointed to a narrower gap. So a place that symmetry doesn't fix is usually taken from those bands, and is only rough.", "The change that spin–orbit coupling makes to the gap is from HSE06 made self-consistent with it.", "In our tests on 16 gaps under 4 eV, HSE06 with the coupling was 0.2 eV narrower than measured on average, and it can be 1 eV narrower in an ionic crystal.", "Coordinates of k are in the reciprocal axes of the conventional cell."], "structure": {"cell": {"a": 8.459, "b": 4.23, "c": 11.377, "beta": 95.36}, "sites": [["K", "2e", 0.2479, 0.25, 0.482], ["Tl", "2e", 0.936, 0.25, 0.8554], ["Zr", "2e", 0.5946, 0.25, 0.1706], ["Te", "2e", 0.3069, 0.25, 0.9871], ["Te", "2e", 0.5631, 0.25, 0.7051], ["Te", "2e", 0.8872, 0.25, 0.3063]], "relaxed_in": "r²SCAN+rVV10", "starting_structure": "a calculated one from the Open Quantum Materials Database"}, "values": {"band_gap_eV": 0.65, "gap_type": "indirect", "valence_top_at": "near k = (0.5, 0.08, 0.02)", "conduction_bottom_at": "Γ", "least_direct_gap_eV": 0.91, "least_direct_gap_at": "zone-boundary point k = (0.5, 0, 0)", "band_gap_with_spin_orbit_eV": 0.57, "least_direct_gap_with_spin_orbit_eV": 0.82}, "ground_state": {"method": "r²SCAN+rVV10", "program": "dft", "energy_above_hull_meV_per_atom": 0, "band_gap_eV": 0.44, "band_gap_with_spin_orbit_eV": 0.37, "magnetic_order": "none"}, "notes_on_the_results": {"notes": ["The coupling changes the ground state's gap by at most a third, and on average narrows its direct gaps by under a third of the least one, so the bands are taken not to be inverted by it."]}, "run_times": {"this_property": ["HSE06 single point with band energies (12 atoms, 48 k-points, bands at 8 k-points): 34 s on 32 vCPUs (Intel Xeon).", "HSE06 single point with band energies, 2 runs (12 atoms, bands at 9 k-points): 38 s (12 k-points) and 44 s (30 k-points) on 16 vCPUs (Intel Xeon).", "HSE06+SOC single point with band energies (12 atoms, 30 k-points, bands at 3 k-points): 2.5 min on 32 vCPUs (Intel Xeon).", "Together these used 2.0 vCPU-hours."]}}